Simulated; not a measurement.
{"formula": "Y4Ge7", "space_group": "C222_1", "property": "relaxed structure and formation energy", "method": {"name": "r²SCAN", "program": "dft", "known_error": "On alloys and other crystals with few anions or none in our tests, it missed measured formation enthalpies by 0.05 eV per atom and volumes by 1.5% on average. Its competing phases and elements may have used any of our builds. Put on one zero, their energies agreed within 0.13 meV per atom in nine of ten, but about one magnetic run in fifty ended in another state."}, "notes": ["A learned potential took the relaxation's first steps, and DFT finished it. No distortion of lower symmetry was looked for, except any that an order of spins or orbitals brings, so the crystal may be unstable against one.", "The hull is built from a list of measured and predicted phases of these elements, in the same method. Most of those were relaxed by a learned potential and then loosely by DFT, which in a few left the potential's cell as it was.", "In our tests the cohesive energies of 22 transition metals missed by 0.4 eV per atom on average, and a compound carries its elements' errors in proportion.", "The states at the Fermi level are averaged over about 0.1 eV.", "A label such as Y1 counts that element's sites, in the structure's order.", "The formation energy is relative to hcp Y (ferromagnetic in r²SCAN, unlike the real metal; the moments lower that metal by about 40 meV per Y atom) and diamond Ge.", "Our list of phases has no other structure of this formula, so none was compared."], "values": {"formation_energy_eV_per_atom": -0.736, "energy_above_hull_meV_per_atom": 15, "cohesive_energy_eV_per_atom": 4.7, "band_gap_eV": 0.0, "states_at_fermi_level_per_eV_per_atom": 0.29, "unenhanced_sommerfeld_coefficient_mJ_per_K2_per_mol_of_atoms": 0.69, "density_g_per_cm3": 6.11, "volume_Å3_per_atom": 21.36, "magnetic_order": "none", "dimensions_of_bonding": 3, "is_polar": false, "nearest_neighbours_Å": {"Ge–Ge": 2.45, "Y–Ge": 2.97}, "neighbours": {"Y1 and Y2": "10 Ge at 2.98 to 3.28 Å", "Y3": "9 Ge at 2.97 to 3.29 Å [2 more Ge at 3.65 to 3.71 Å]", "Ge1": "2 Ge at 2.54 Å (105° apart) and 6 Y (2 at 3.03, 2 at 3.05 and 2 at 3.29 Å) [2 more Ge at 3.11 Å]", "Ge2 and Ge4": "3 Ge at 2.45 to 2.71 Å and 6 Y at 2.98 to 3.28 Å", "Ge3": "3 Ge (1 at 2.56, 1 at 2.71 and 1 at 2.78 Å) and 4 Y (2 at 2.97, 1 at 2.98 and 1 at 2.99 Å)"}, "shortest_distances_of_other_pairs_Å": {"Y–Y": 3.91}, "lowest_mixture_of_other_formulas": [{"formula": "Y3Ge5", "space_group": "Fdd2", "share_of_atoms": 0.97, "formation_energy_eV_per_atom": -0.774, "structure_is_from": "the Materials Project"}, {"formula": "Ge", "share_of_atoms": 0.03}], "energy_above_that_mixture_meV_per_atom": 15}, "structure": {"cell": {"a": 5.874, "b": 13.604, "c": 11.762}, "sites": [["Y", "4a", 0.0105, 0, 0], ["Y", "4b", 0, 0.5047, 0.25], ["Y", "8c", 0.24, 0.2451, 0.3808], ["Ge", "4b", 0, 0.0585, 0.25], ["Ge", "8c", 0.017, 0.4105, 0.0109], ["Ge", "8c", 0.1681, 0.1457, 0.6666], ["Ge", "8c", 0.2426, 0.1729, 0.1292]], "relaxed_in": "r²SCAN", "before_relaxation": {"source": "a guess, made by putting other elements into another crystal's structure, and relaxing or resizing it with learned potentials", "space_group": "C222_1", "cell": {"a": 5.853, "b": 13.724, "c": 11.704}, "sites": [["Y", "4a", 0.0086, 0, 0], ["Y", "4b", 0, 0.5061, 0.25], ["Y", "8c", 0.2413, 0.2448, 0.3809], ["Ge", "4b", 0, 0.0602, 0.25], ["Ge", "8c", 0.0146, 0.4109, 0.0119], ["Ge", "8c", 0.1705, 0.146, 0.667], ["Ge", "8c", 0.2412, 0.1738, 0.1283]]}}, "notes_on_the_results": {"notes": ["The relaxed crystal is itself among the listed phases, one built by analogy with a form of Sm₄Ge₇.", "No lower state came from starting with parallel spins."]}, "run_times": {"relaxation_and_ground_state": ["The learned potential PET-MAD, first guess at the structure, which DFT may not use (22 atoms): 16 s on 4 vCPUs (AMD EPYC).", "r²SCAN single point, 2 runs (22 atoms): 36 s (80 k-points, light settings) and 40 s (24 k-points, spin-polarised) on 4 vCPUs (AMD EPYC).", "r²SCAN single point, 3 runs (22 atoms): from 20 s to 25 s (both of those: 80 k-points, spin-polarised, light settings) on 16 vCPUs (AMD EPYC), summing to 68 s.", "r²SCAN relaxation (22 atoms, 80 k-points, 5 steps): 26 s on 16 vCPUs (AMD EPYC).", "r²SCAN single point with band energies (22 atoms, 120 k-points, bands at 106 k-points): 47 s on 16 vCPUs (AMD EPYC).", "Together these used 44 vCPU-minutes."]}}